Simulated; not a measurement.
{"formula": "In2SnI2Br2", "space_group": "C2/m", "property": "spin–orbit splittings at the band edges", "method": {"name": "r²SCAN with spin–orbit coupling", "program": "dft", "known_error": "In our tests on 11 semiconductors with no atom heavier than tellurium, r²SCAN's split-off energies were typically 5% under the measured ones (in Carrier and Wei, arXiv:cond-mat/0403409), while its gaps are usually too narrow, and its spin splittings have had only one test against measurement (Sakano et al., arXiv:1205.3005)."}, "notes": ["The bands, and so the gap, were made self-consistent with spin–orbit coupling, with no atom moved.", "The crystal has an inversion, which with time reversal keeps every level twofold, so no band's spins are split.", "Coordinates of k are in the reciprocal axes of the conventional cell.", "The remaining notes are on the crystal's structure and ground state.", "The gap of a halide in r²SCAN+rVV10 is typically 25 to 35% too narrow, by our tests."], "values": {"r²SCAN_gap_without_the_coupling_eV": 1.41, "r²SCAN_gap_with_the_coupling_eV": 1.37, "valence_top_at": "near k = (0.21, 0, 0.25)", "conduction_bottom_at": "near k = (0.04, 0, −0.06)", "valence_spin_splitting_meV": 0, "valence_spin_splitting_coefficient_α_eV_Å": 0, "conduction_spin_splitting_meV": 0, "conduction_spin_splitting_coefficient_α_eV_Å": 0}, "structure": {"cell": {"a": 15.899, "b": 4.407, "c": 7.87, "beta": 112.32}, "sites": [["In", "4i", 0.1297, 0, 0.5708], ["Sn", "2a", 0, 0, 0], ["I", "4i", 0.2114, 0, 0.2272], ["Br", "4i", 0.4825, 0, 0.2396]], "relaxed_in": "r²SCAN+rVV10", "starting_structure": "a calculated one from the Alexandria database"}, "ground_state": {"method": "r²SCAN+rVV10", "program": "dft", "energy_above_hull_meV_per_atom": 48, "magnetic_order": "none"}, "notes_on_the_results": {"notes": ["Without the coupling, neither edge is a threefold level that lies clear of the other bands, so no split-off energy is given."]}, "run_times": {"this_property": ["r²SCAN single point, 2 runs (7 atoms): 8 s (36 k-points) and 18 s (160 k-points) on 4 vCPUs (Intel Xeon).", "r²SCAN single point with band energies, 4 runs (7 atoms, 36 k-points): from 5 s (bands at 10 k-points) to 23 s (bands at 54 k-points) on 4 vCPUs, summing to 70 s.", "r²SCAN+SOC single point with band energies (7 atoms, 36 k-points, with a search for the band edges over many further k-points): 17 s on 16 vCPUs (Intel Xeon).", "Together these used 11 vCPU-minutes."]}}